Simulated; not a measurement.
{"formula": "BiOCl", "space_group": "P4/nmm", "property": "the electronic and static permittivities, Born charges and optical vibrations at Γ", "method": {"name": "the dielectric response, starting from the crystal as relaxed in r²SCAN+D3", "program": "our DFT code", "run_in": "r²SCAN+D3", "as_run": ["Our DFT code calculated the response to a field and the vibrations at Γ by perturbation theory in r²SCAN+D3, for the relaxed crystal."], "by_quantity": ["birefringence: r²SCAN+D3, of the electrons alone, at long wavelengths; in size", "refractive index: r²SCAN+D3, of the electrons alone, at long wavelengths"], "in_general": "Perturbation theory gives the electronic permittivity and, except in most magnets, the Born charges. Where it can't take the ground state's functional, another stands in. Harmonic vibrations give the ions' part. Against measurements, r²SCAN's electronic permittivity was typically 5% off (HSE06's 2%), at worst 31% high or 66% low, and the top frequency 3%. Across 120 crystals, r²SCAN's static permittivity was typically 4% off below 20, and 21% above. Our DFT code gives the electrons' response and force constants. A repeat uses VASP. Our own scripts take slopes where runs give only forces or Berry phases, impose symmetry and sum rules, find the modes, and apply Gonze and Lee's formulas."}, "notes": ["Our DFT code calculated the response to a field and the vibrations at Γ by perturbation theory in r²SCAN+D3, for the relaxed crystal."], "structure": {"origin_choice": 2, "cell": {"a": 3.886, "c": 7.393}, "sites": [["Bi", "2c", 0.25, 0.25, 0.1697], ["O", "2a", 0.75, 0.25, 0], ["Cl", "2c", 0.25, 0.25, 0.6496]], "relaxed_in": "r²SCAN+D3", "starting_structure": "a measured one from the Crystallography Open Database"}, "values": {"electronic_permittivity": 5.57, "static_permittivity": 43.2, "refractive_index": 2.36, "birefringence": 0.286, "lowest_optical_vibration_at_Γ_in_cm⁻¹": 69, "highest_vibration_at_Γ_without_the_longitudinal_shift_in_cm⁻¹": 488, "highest_vibration_at_Γ_with_the_longitudinal_shift_in_cm⁻¹": 542}, "notes_on_the_results": {"notes": ["Electronic permittivity ε∞, with the ions held: 6.01 in the plane of a and b and 4.69 along c, with a mean of 5.57. Well below the gap and above the vibrations, the mean gives a refractive index of 2.360, and the birefringence is 0.286, with the lower index for a field along c.", "Born charges in e, as means over directions: Bi +4.78 (principal values +3.52, +5.41 and +5.41), O −2.92 (principal values −3.33, −3.33 and −2.11), Cl −1.86 (principal values −2.08, −2.08 and −1.41).", "Static permittivity, with the ions free and the cell held: 59.1 in the plane of a and b and 11.5 along c, with a mean of 43.2. Of the 37.6 that the ions add to the mean, 31.4 comes from the vibration at 86 cm⁻¹ (kinetic energy 79% Cl and 18% Bi) and 3.95 from that at 290 cm⁻¹ (90% O). The polar vibrations' mean frequency, weighted by what each adds and taken over inverse squares, is 92 cm⁻¹.", "Optical vibrations at Γ, without the longitudinal shift, in cm⁻¹: 69 (×2), 86* (×2), 135*, 149 (×2), 149, 203, 290* (×2), 403, 452 (×2), 488*. Those marked * are infrared-active. The lowest one's kinetic energy is 100% Bi, and the highest one's 93% O. With the field that a long polar wave brings, the highest frequency in any direction is 542 cm⁻¹."]}, "run_times": {"this_calculation": ["Our DFT code, r²SCAN+D3 DFPT Γ-point phonons, permittivity and Born charges with their ground state (6 atoms, 72 k-points, 144-point k-mesh for the field's response in a reduced basis): 3.0 min on 4 vCPUs (Intel Xeon)."]}}